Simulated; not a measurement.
{"formula": "Ni8SiB2", "space_group": "C2/m", "property": "electric field gradients and quadrupole couplings", "method": {"name": "r²SCAN", "program": "our DFT code", "known_error": "In our tests on 74 crystals, 83 quadrupole couplings of various elements lay typically 10% from the measured ones, and within 25% four times in five, though small ones can be far off."}, "notes": ["The gradients are for atoms at rest. Vzz is the tensor's principal value of largest size. A coupling is the size of eQVzz/h, for the isotope's tabulated quadrupole moment Q (Stone, IAEA, INDC(NDS)-0833, 2021). A site's number counts its element's sites in the structure's order."], "caution": "Some of these results are doubtful; see the notes after them.", "structure": {"cell": {"a": 6.241, "b": 9.211, "c": 3.868, "beta": 105.75}, "sites": [["Ni", "4g", 0, 0.2453, 0], ["Ni", "4i", 0.3862, 0, 0.1944], ["Ni", "8j", 0.1998, 0.1292, 0.5867], ["Si", "2a", 0, 0, 0], ["B", "4h", 0, 0.3164, 0.5]], "relaxed_in": "r²SCAN", "starting_structure": "a calculated one from the Alexandria database"}, "values": {"sites": {"Ni1": {"Vzz_1e21_V_per_m2": -2.14, "asymmetry": 0.57, "isotope": "61Ni", "quadrupole_coupling_size_MHz": 8.4, "highest_NQR_line_MHz": 4.42}, "Ni2": {"Vzz_1e21_V_per_m2": -4.03, "asymmetry": 0.09, "isotope": "61Ni", "quadrupole_coupling_size_MHz": 15.8, "highest_NQR_line_MHz": 7.91}, "Ni3": {"Vzz_1e21_V_per_m2": -1.77, "asymmetry": 0.31, "isotope": "61Ni", "quadrupole_coupling_size_MHz": 6.95, "highest_NQR_line_MHz": 3.53}, "Si": {"Vzz_1e21_V_per_m2": 2.7, "asymmetry": 0.56}, "B": {"Vzz_1e21_V_per_m2": 0.39, "asymmetry": 0.38, "Vzz_axis": "at 62° to its shortest bond (to Ni)", "isotope": "11B", "quadrupole_coupling_size_MHz": 0.379, "highest_NQR_line_MHz": 0.194}}}, "ground_state": {"method": "r²SCAN", "program": "our DFT code", "energy_above_hull_meV_per_atom": 57, "magnetic_order": "none"}, "notes_on_the_results": {"notes": ["By Löwdin's projections, B's p orbital along the axis of Vzz holds 0.92 electrons, and the two across it 0.99 each on average. These counts move charge from anions to cations, so they compare only between sites with like neighbours, and to about 0.03 electron. In our tests an imbalance of under 0.2 electron followed the gradient poorly.", "The gradient at Ni1, Ni2 and Ni3 is less sure than the known error says. In our repeats of gradients over 0.3 × 10²¹ V/m² that passed our other checks, our DFT code's and VASP's sizes differed by over a quarter at 17 of 48 sites of Ni and 12 of 44 of Ir, against 4% of all others.", "At Ni1, Ni2, Ni3 and Si, a coarser mesh of k-points may change the gradient by up to a quarter, or by 0.04 × 10²¹ V/m² where it is small."]}, "run_times": {"this_property": ["Our DFT code, r²SCAN single point with electric field gradients, 2 runs (11 atoms): 18 s (896 k-points) and 27 s (1,792 k-points) on 16 vCPUs (AMD EPYC).", "Our DFT code, r²SCAN single point (11 atoms, 896 k-points): 28 s on 16 vCPUs (AMD EPYC).", "Together these used 19 vCPU-minutes."]}}